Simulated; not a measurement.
{"formula": "Cd2ZnTe3", "space_group": "Cc", "property": "point defect", "of": {"defect": "interstitial H"}, "method": {"name": "HSE06 supercell at one k-point, with the atoms held where r²SCAN+rVV10 left them after a search in PBEsol, and corrected for its size", "program": "VASP 6.6.1, with our DFT code for the band gap and the permittivities, and pydefect 0.10.1 for the correction", "known_error": "Hydrogen's levels were 0.09 eV from measured ones on average in eight semiconductors."}, "notes": ["Charges from +1 to −1 were calculated, in a supercell of 48 atoms whose images lie 11.9 Å apart. There, at one mean-value k-point, away from Γ, VASP relaxed eleven defect structures with PBEsol, and then, with r²SCAN+rVV10, the best at each charge that the defect held. A relaxation stops, often at its first step in the second functional, once it is predicted to gain under 4 meV more in the first or 8 meV in the second, and that gain is counted. One that runs out of steps may have up to 50 meV left. The size correction (after Kumagai and Oba) uses a static permittivity of 10.5 to 10.6 by axis.", "Only its likeliest places were calculated, so a lower one may have been missed. Only the nearest neighbours are listed, so longer bonds may be left out.", "The remaining notes are on the crystal's structure and ground state.", "The gap in r²SCAN+rVV10 is typically 20 to 30% too narrow, by our tests.", "With spin–orbit coupling a gap in r²SCAN+rVV10 is usually too narrow, so it needn't be nearer the real one than the gap without."], "values": {"host_band_gap_eV": 1.76, "stable_charges": [1, -1], "transition_levels": [{"charges": "+1/-1", "above_valence_band_eV": 1.14, "below_conduction_band_eV": 0.63}]}, "structure": {"cell": {"a": 7.791, "b": 13.542, "c": 7.771, "beta": 109.16}, "sites": [["Cd", "4a", 0, 0.0845, 0], ["Cd", "4a", 0.0022, 0.2542, 0.4994], ["Zn", "4a", 0.0006, 0.4203, 0.9987], ["Te", "4a", 0.1166, 0.4253, 0.3602], ["Te", "4a", 0.1208, 0.2601, 0.8823], ["Te", "4a", 0.1423, 0.0843, 0.3832]], "relaxed_in": "r²SCAN+rVV10", "starting_structure": "a calculated one from the Alexandria database"}, "ground_state": {"method": "r²SCAN+rVV10", "program": "our DFT code", "energy_above_hull_meV_per_atom": 4, "magnetic_order": "none"}, "notes_on_the_results": {"notes": ["VASP then ran HSE06 on four of the defect's structures and on the perfect cell, with the atoms held. Those are the states that were stable in r²SCAN or might become so, and the hybrid hasn't tested any other charge. The valence-band top is the perfect cell's highest level, moved by r²SCAN's step from its k-point to the true top, and the gap of 1.8 eV is HSE06's by our DFT code. These values leave out spin–orbit coupling, which narrows the ground state's gap by 0.26 eV.", "As the Fermi level rises through the gap, the defect's charge goes from +1 to −1. (+1/−1) lies 1.14 eV above the valence-band top and 0.63 eV below the conduction-band bottom. It takes more than one electron at once (negative U), and there the charge 0 lies 0.58 eV higher.", "Counting from the valence-band top, the study from r²SCAN+rVV10's energies, in the same gap, has (+1/−1) at 0.99 eV.", "At a charge of +1, it has 1 Te at 1.71 Å and 1 Zn at 1.99 Å. At a charge of −1, it has 1 Zn at 1.62 Å, and one Zn atom has moved 1.3 Å towards it."]}, "run_times": {"this_property": ["Our DFT code, r²SCAN single point, 2 runs (12 atoms): 16 s (3×3×3 k-mesh) and 49 s (108 k-points) on 4 vCPUs (AMD EPYC).", "Our DFT code, r²SCAN single point with band energies (12 atoms, 3×3×3 k-mesh, bands at 80 k-points): 20 s on 16 vCPUs (AMD EPYC).", "Our DFT code, r²SCAN single point with band energies, 2 runs (12 atoms): 19 s (3×3×3 k-mesh, bands at 5 k-points) and 30 s (60 k-points, bands at 4 k-points) on 4 vCPUs.", "Our DFT code, HSE06 single point (12 atoms, 36 k-points): 2.8 min on 16 vCPUs (AMD EPYC).", "Our DFT code, r²SCAN DFPT Γ-point phonons, permittivity and Born charges with their ground state (12 atoms, 4×4×4 k-mesh, 6×6×6 k-mesh for the density and further k-points of its own for the field's response): 3.5 min on 16 vCPUs (AMD EPYC).", "pydefect, finite-size charge corrections, 18 runs: 2 to 3 s each on 4 vCPUs (AMD EPYC), summing to 40 s.", "Its runs, timed or not, include those on the perfect crystal, and the semilocal search for the defect's structures."]}}